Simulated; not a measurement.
{"formula": "LaMo6Se8", "space_group": "R-3", "property": "a calculation that gave no result", "of": {"calculation": "magnetocrystalline anisotropy", "settings": {"functional": "r2SCAN", "self-consistent": false}}, "method": {"name": "magnetocrystalline anisotropy, for the crystal as relaxed in r²SCAN", "program": "dft"}, "caution": "The crystal's structure or ground state is in some doubt; see the notes after the results.", "structure": {"cell": {"a": 9.575, "c": 12.071}, "sites": [["La", "3a", 0, 0, 0], ["Mo", "18f", 0.0149, 0.1671, 0.4086], ["Se", "6c", 0, 0, 0.2431], ["Se", "18f", 0.0001, 0.6285, 0.7491]], "relaxed_in": "r²SCAN", "starting_structure": "a calculated one from the Materials Project"}, "ground_state": {"method": "r²SCAN", "program": "dft", "energy_above_hull_meV_per_atom": 0, "magnetic_order": "ferromagnetic", "kind_of_order_is_decided_in_this_method": false}, "notes_on_the_results": {"notes": ["The anisotropy is not settled, since its moments vanish in this functional.", "The remaining notes are on the crystal's structure and ground state.", "The magnetic order is undecided, since no order with opposed spins was tried. DFT often gives a metal weak moments that the real one lacks, so this one's may not be real.", "The ground state's Fermi level lies about 0.2 eV below a gap of about 0.9 eV, with 1 hole between them for every 15 atoms."]}, "run_times": {"this_calculation": ["r²SCAN single point with force-theorem magnetic anisotropy, stopped by an error, 3 runs (15 atoms, 128 k-points, spin-polarised): 68 s to 2.9 min each on 16 vCPUs (AMD EPYC), summing to 5.3 min."]}}